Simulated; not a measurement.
{"material": "amorphous Zn₆₁In₃₃W₆ oxide", "nominal_atomic_percent": {"In": 14.44, "O": 56.24, "W": 2.63, "Zn": 26.7}, "how_its_cells_were_made": "The learned potential PET-MAD-S 1.6 cooled 6 melts of about 102 atoms (starting temperature 2700 to 3100 K) at 59 to 68 K/ps, with its pressure corrected to DFT's, to 45% of their starting temperature, and then to 300 K in a few ps. VASP, in r²SCAN+rVV10 without spin, then relaxed each glass's atoms and volume at 0 K. Springs kept the hot anions from pairing. So fast a quench leaves more disorder than a real glass has, and the composition may really crystallise or unmix.", "cell": "Number 2 of 6. One cell's values scatter about the glass's.", "atoms_in_the_cell": {"In": 16, "O": 57, "W": 2, "Zn": 27}, "structure": {"method": "A learned potential's quench, last relaxed in r²SCAN+rVV10 by our DFT code.", "cubic_cell_side_angstrom": 10.847, "positions_angstrom": {"In": [[1.64, 2.76, 9.8], [10.72, 1.87, 1.97], [2.2, 2.99, 6.63], [3.5, 8.23, 3.1], [9.36, 7.37, 5.57], [6.25, 7.06, 0.8], [8.85, 9.83, 1.42], [7.6, 3.78, 2.33], [7.6, 10.27, 9.03], [10.55, 0.95, 7.14], [0.5, 10.43, 10.39], [7.2, 4.83, 5.46], [1.63, 5.09, 1.26], [9.3, 7.1, 10.2], [7.1, 4.42, 10.17], [3.43, 8.08, 8.89]], "O": [[9.08, 9.23, 10.08], [1.94, 9.42, 4.2], [8.85, 0.87, 5.97], [0.19, 9.44, 1.37], [2.93, 6.88, 4.77], [7.93, 6.29, 6.83], [9.81, 0.86, 0.36], [0.48, 3.41, 0.63], [4.72, 6.62, 7.99], [5.55, 6.04, 5.09], [4.14, 1.22, 3.88], [5.98, 4.95, 1.1], [6.46, 3.06, 6.39], [7.88, 8.59, 4.72], [3.36, 4.36, 2.43], [3.16, 2.0, 8.37], [0.76, 10.53, 8.35], [6.78, 10.34, 1.56], [8.69, 5.17, 1.17], [5.88, 0.27, 9.84], [10.37, 6.49, 8.54], [4.92, 9.22, 4.56], [5.36, 7.19, 2.66], [1.72, 1.48, 2.82], [4.97, 8.16, 10.37], [3.61, 9.54, 7.34], [2.49, 6.95, 1.82], [6.85, 9.15, 7.45], [9.71, 0.07, 3.07], [1.64, 8.59, 9.9], [3.97, 3.26, 5.33], [8.4, 5.7, 3.73], [5.36, 3.7, 9.35], [1.9, 7.6, 7.41], [8.34, 7.7, 1.45], [9.96, 9.06, 6.65], [2.7, 4.9, 7.32], [0.17, 5.27, 2.94], [6.17, 3.73, 3.81], [7.62, 2.66, 0.56], [10.74, 6.59, 0.78], [0.48, 2.8, 8.01], [6.67, 1.15, 4.03], [10.17, 7.76, 3.43], [3.96, 9.99, 1.9], [1.64, 0.99, 6.08], [10.81, 5.9, 5.76], [1.36, 3.74, 4.82], [8.6, 3.75, 8.93], [1.98, 0.94, 10.75], [5.23, 0.85, 6.4], [8.73, 1.06, 8.54], [9.32, 2.87, 3.26], [7.3, 6.55, 9.79], [2.82, 4.5, 10.38], [4.57, 1.94, 0.71], [8.98, 3.8, 6.11]], "W": [[5.42, 2.09, 5.13], [9.56, 6.33, 2.4]], "Zn": [[2.43, 8.56, 5.86], [4.36, 3.86, 0.73], [5.28, 9.74, 6.4], [2.76, 2.99, 3.61], [6.61, 7.17, 7.97], [1.05, 5.89, 7.43], [9.35, 5.04, 7.65], [8.6, 1.23, 4.12], [10.29, 3.91, 4.73], [6.39, 1.25, 0.79], [0.22, 9.55, 3.36], [5.49, 10.56, 3.19], [4.77, 1.84, 9.42], [4.0, 4.9, 8.8], [3.97, 6.02, 6.21], [2.6, 0.25, 7.76], [2.39, 0.44, 4.39], [6.26, 7.74, 4.34], [8.25, 9.89, 6.06], [1.34, 8.0, 0.83], [3.09, 0.88, 1.49], [8.07, 2.44, 7.28], [9.16, 2.28, 10.08], [5.08, 9.86, 0.34], [4.88, 5.3, 3.29], [1.45, 5.74, 4.47], [0.33, 8.55, 8.07]]}}, "density": {"method": "The volume that VASP's r²SCAN+rVV10 gave after the learned potential's quench.", "known_error": "It was 4% from the measured density (root mean square) in 45 oxide glasses and dense films.", "g_per_cm3": 6.35}, "thermal_conductivity": {"method": "Calculated by the harmonic theory of Allen and Feldman, in r²SCAN+rVV10 without spin, by our plane-wave PAW DFT code. That relaxed the cell's atoms again at its volume, to 0.003 eV/Å, and found its force constants by perturbation theory, at 500 eV and Γ. They were interpolated to 4×4×4 wavevectors, with the long-ranged forces of the Born charges. A mode's diffusivity sums its couplings to the others by the heat flux, and we gave that sum's delta function a Gaussian's standard deviation of 0.93 meV, which is four spacings of the lower half of the modes. The modes have Bose–Einstein statistics, and the structure is frozen at every temperature. Anharmonicity, the long free paths of sound waves, any electrons' heat and a film's interfaces are left out.", "known_error": "It usually reads low, and it failed its check on films. For about 55 bulk oxide glasses at room temperature, it gave a median 0.8 of the measured value, and 0.65 to 1.1 for eight in ten. About a quarter of those were measured as diffusivities, which we multiplied by our own heat capacities. For 19 oxide and nitride films the median was 0.8 too, but that range was 0.5 to 1.6, and it predicted the changes between one laboratory's films no better than assuming none. In–Zn and In–Ga–Zn oxides read 0.45 to 0.75, and no oxide of Hf or Zr could be checked. Other temperatures are nearly unchecked, and the cold values can be much lower still, as Si₃N₄'s was at 100 K.", "at_300_k_w_per_m_k": 0.772, "along_x_y_and_z_at_300_k_w_per_m_k": [0.76, 0.758, 0.799], "by_temperature_w_per_m_k": {"100 K": 0.455, "150 K": 0.585, "200 K": 0.673, "250 K": 0.732, "300 K": 0.772, "400 K": 0.821, "500 K": 0.846, "600 K": 0.862}}, "dielectric_response": {"method": "Perturbation theory in r²SCAN+rVV10 by our DFT code, on a shifted 2×2×2 mesh, with the ions' part from the harmonic modes at Γ. One soft mode can dominate that part in a cell.", "known_error": "These weren't themselves checked against measurements. In 356 oxide cells both constants were a median 2% above those of a method in VASP, whose static constant erred by about 25% against measured oxides. That one was 1.6 to 1.8 times too high for five of nine films with much La or Zr, and only 0.4 to 0.6 of the four highest measured constants, those of Nb₂O₅, SrTa₂O₆, LaLuO₃ and a bismuth borate.", "electronic_dielectric_constant": 4.5, "static_dielectric_constant": 15.5, "mean_born_charges_e": {"In": 3.22, "O": -2.15, "W": 6.67, "Zn": 2.15}}, "run_times": ["r²SCAN+rVV10 relaxation, perturbation theory with a field and Allen–Feldman sums in our DFT code (102 atoms): 638 s on 16 vCPUs (AMD EPYC)."]}